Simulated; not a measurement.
{"formula": "Rb3Ce2SnS6", "space_group": "C2/m", "property": "band gap", "method": {"name": "HSE06, without phonons or spin–orbit coupling", "program": "dft", "known_error": "We have no test on such magnets, and in our tests on 44 magnetic insulators of 3d metals HSE06 missed the measured gap by 0.7 eV on average."}, "notes": ["Whether the gap is direct is judged in the zone of the magnetic cell, which is twice as large as the crystal's primitive cell and folds its bands.", "HSE06 with spin–orbit coupling isn't set up here for magnets.", "Spin–orbit coupling, which is left out, splits a partly filled f shell, and may change this gap markedly.", "The remaining notes are on the crystal's structure and ground state.", "r²SCAN leaves the 4f electron of trivalent Ce at the Fermi level, which can make an insulator a metal. A partly filled 4f shell has several states in r²SCAN, and a calculation can end in one that is up to 0.1 eV per atom above the lowest.", "r²SCAN+rVV10 can give a metal moments that are too large, or that the real one lacks, and can choose the wrong order."], "caution": "The crystal's structure or ground state is in some doubt; see the notes after the results.", "structure": {"cell": {"a": 7.282, "b": 12.598, "c": 7.9, "beta": 107.81}, "sites": [["Rb", "2a", 0, 0, 0], ["Rb", "4g", 0, 0.3397, 0], ["Ce", "4h", 0, 0.1672, 0.5], ["Sn", "2d", 0, 0.5, 0.5], ["S", "4i", 0.2189, 0, 0.6948], ["S", "8j", 0.2392, 0.3268, 0.6976]], "relaxed_in": "r²SCAN+rVV10", "starting_structure": "a calculated one from the Alexandria database"}, "values": {"band_gap_eV": 0.4, "gap_type": "direct", "least_direct_gap_eV": 0.4, "band_gap_with_spin_orbit_eV": null, "sizes_of_the_largest_moments_within_atomic_spheres_μB": {"Ce": 0.98, "Sn": 0.19}}, "ground_state": {"method": "r²SCAN+rVV10", "program": "dft", "energy_above_hull_meV_per_atom": 27, "band_gap_eV": 0.0, "band_gap_with_spin_orbit_eV": 0.0, "magnetic_order": "antiferromagnetic", "kind_of_order_is_decided_in_this_method": false}, "notes_on_the_results": {"notes": ["The remaining notes are on the crystal's structure and ground state.", "The magnetic order is undecided, since the states that were compared may fill their orbitals differently.", "The ground state's Fermi level lies less than 0.1 eV above a gap of about 0.3 eV, with 2 electrons between them for every 24 atoms, and less than 0.1 eV below a gap of about 0.7 eV, with 2 holes between them for every 24 atoms."]}, "run_times": {"this_property": ["HSE06 single point with band energies, 3 runs (24 atoms, 16 k-points, spin-polarised): from 11 min (bands at 2 k-points) to 31 min (bands at 5 k-points) on 32 vCPUs, summing to 55 min.", "PBEsol+U single point, 2 runs (24 atoms, 4 k-points, spin-polarised): 48 s to 5.6 min each on 4 vCPUs (Intel Xeon).", "PBEsol+U search for the lowest filling of the orbitals (24 atoms, 4 k-points, spin-polarised, light settings): 94 s on 4 vCPUs (Intel Xeon).", "Together these used 30 vCPU-hours."]}}